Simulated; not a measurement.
{"formula": "KLiSiP2", "space_group": "C2/m", "property": "electric field gradients and quadrupole couplings", "method": {"name": "r²SCAN", "program": "dft", "known_error": "In our tests on 74 crystals, 83 quadrupole couplings of various elements lay typically 10% from the measured ones, and within 25% four times in five, though small ones can be far off."}, "notes": ["The gradients are for atoms at rest. Vzz is the tensor's principal value of largest size. A coupling is the size of eQVzz/h, for the isotope's tabulated quadrupole moment Q (Stone, IAEA, INDC(NDS)-0833, 2021). A site's number counts its element's sites in the structure's order."], "caution": "Some of these results are doubtful; see the notes after them.", "structure": {"cell": {"a": 12.873, "b": 3.761, "c": 9.256, "beta": 99.44}, "sites": [["K", "4i", 0.1476, 0, 0.1562], ["Li", "4i", 0.1925, 0, 0.5697], ["Si", "4i", 0.4435, 0, 0.3441], ["P", "4i", 0.1127, 0, 0.7961], ["P", "4i", 0.385, 0, 0.5635]], "relaxed_in": "r²SCAN", "starting_structure": "a calculated one from the Alexandria database"}, "values": {"sites": {"K": {"Vzz_1e21_V_per_m2": 2.72, "asymmetry": 0.66, "isotope": "39K", "quadrupole_coupling_size_MHz": 3.96, "highest_NQR_line_MHz": 2.12}, "Li": {"Vzz_1e21_V_per_m2": -0.083, "asymmetry": 0.08, "Vzz_axis": "at 54° to its shortest bond (to P)", "isotope": "7Li", "quadrupole_coupling_size_MHz": 0.08, "highest_NQR_line_MHz": 0.04}, "Si": {"Vzz_1e21_V_per_m2": -0.51, "asymmetry": 0.73}, "P1": {"Vzz_1e21_V_per_m2": 7.41, "asymmetry": 0.93}, "P2": {"Vzz_1e21_V_per_m2": -8.64, "asymmetry": 0.75}}}, "ground_state": {"method": "r²SCAN", "program": "dft", "energy_above_hull_meV_per_atom": 51, "magnetic_order": "none"}, "notes_on_the_results": {"notes": ["Where the asymmetry is near 1, Vzz's sign and axis say little.", "The remaining notes are on the crystal's structure and ground state.", "At its size, the gap in r²SCAN is typically 20 to 40% too narrow, by our tests, and can be under half the real one."]}, "run_times": {"this_property": ["r²SCAN single point with electric field gradients (10 atoms, 180 k-points): 22 s on 4 vCPUs (Intel Xeon)."]}}